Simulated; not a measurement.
{"formula": "Ba2YbSbO6", "space_group": "Fm-3m", "property": "infrared spectrum", "method": {"name": "r²SCAN, from the harmonic vibrations at Γ and the Born charges, with those charges from Berry phases, and with the electronic permittivity in PBEsol+U (U = 5.4 eV on Yb)", "program": "dft", "known_error": "In our tests of r²SCAN on 200 measured infrared and Raman lines of 41 crystals, half of the frequencies were within 1.6% and nine in ten within 7%, soft ones worst, but no intensity was compared with a measurement; none of those tests was on a magnet."}, "notes": ["By symmetry, the optical modes are A1g + Eg + 2T2g, seen in Raman spectra alone; 4T1u, seen in infrared spectra alone; and T1g + T2u, seen in neither.", "Only a few kinds of bond are examined in naming a mode's motion, so it may also stretch others.", "The magnetic order has less symmetry than the atoms, and the modes are averaged over its domains, so any splitting that it causes is left out.", "The lines are at their harmonic, transverse frequencies. Stability away from Γ wasn't calculated. Intensities are areas, averaged over directions and for a mole of the formula as it's written. A relative one has the largest as 100, and is null where symmetry forbids the line. Only the main shares of the kinetic energy are given.", "The values leave out spin–orbit coupling.", "The remaining notes are on the crystal's structure and ground state.", "r²SCAN binds trivalent Yb too weakly, by about 0.6 eV for each Yb atom beyond its usual error, and divalent YbCl₂ by 0.4, in our tests against measurement. It also puts Yb's filled 4f levels too high, which narrows the gap of a compound of divalent Yb or closes it.", "Beside the open 4f shell of trivalent Ce, Eu or Yb, the gap in r²SCAN usually opens at the 4f levels, and was 4 to 8 times too narrow in our tests on five oxides.", "With spin–orbit coupling a gap in r²SCAN is usually too narrow, so it needn't be nearer the real one than the gap without.", "r²SCAN can choose the wrong magnetic order, or give one to a crystal that really has none."], "caution": "Some of these results are doubtful; see the notes after them.", "values": {"infrared_active_lines": 4, "strongest_line_cm-1": 609, "its_intensity_km_per_mol": 3070, "total_intensity_km_per_mol": 8239, "highest_polar_longitudinal_frequency_cm-1": 698, "lines": [{"frequency_cm-1": 61, "symmetry": "T1g", "relative_intensity": null, "raman_active": false, "kinetic_energy": "O 100%"}, {"frequency_cm-1": 106, "symmetry": "T2g", "relative_intensity": null, "raman_active": true, "kinetic_energy": "Ba 100%"}, {"frequency_cm-1": 113, "symmetry": "T1u", "relative_intensity": 24, "raman_active": false, "kinetic_energy": "Ba 58%, Yb 16%"}, {"frequency_cm-1": 187, "symmetry": "T1u", "relative_intensity": 61, "raman_active": false, "kinetic_energy": "Yb 55%, O 32%"}, {"frequency_cm-1": 241, "symmetry": "T2u", "relative_intensity": null, "raman_active": false, "kinetic_energy": "O 100%"}, {"frequency_cm-1": 318, "symmetry": "T1u", "relative_intensity": 83, "raman_active": false, "kinetic_energy": "Sb 53%, O 45%"}, {"frequency_cm-1": 372, "symmetry": "T2g", "relative_intensity": null, "raman_active": true, "kinetic_energy": "O 100%"}, {"frequency_cm-1": 551, "symmetry": "Eg", "relative_intensity": null, "raman_active": true, "kinetic_energy": "O 100%", "motion": "stretches Sb–O"}, {"frequency_cm-1": 609, "symmetry": "T1u", "relative_intensity": 100, "raman_active": false, "kinetic_energy": "O 95%", "motion": "stretches Sb–O"}, {"frequency_cm-1": 753, "symmetry": "A1g", "relative_intensity": null, "raman_active": true, "kinetic_energy": "O 100%", "motion": "stretches Sb–O"}]}, "structure": {"cell": {"a": 8.38}, "sites": [["Ba", "8c", 0.25, 0.25, 0.25], ["Yb", "4a", 0, 0, 0], ["Sb", "4b", 0.5, 0.5, 0.5], ["O", "24e", 0.2622, 0, 0]], "relaxed_in": "r²SCAN", "starting_structure": "a measured one from the Crystallography Open Database"}, "ground_state": {"method": "r²SCAN", "program": "dft", "energy_above_hull_meV_per_atom": 0, "magnetic_order": "ferromagnetic", "kind_of_order_is_decided_in_this_method": false}, "notes_on_the_results": {"notes": ["HSE06 gave no electronic permittivity. In HSE06 this magnet came out with no gap, or almost none. Its states weren't searched in that functional, so that needn't be the lowest. So PBEsol stood in for HSE06, with a U of 5.4 eV on Yb. In our tests PBEsol+U's value was 8 to 34% above HSE06's in seven magnets, and 81% in one with a narrow gap, so it doesn't compare well with another crystal's in HSE06.", "The second strongest line, at 318 cm⁻¹, is 83% as strong as the strongest, so a small error could make them change places.", "The Born charges, as means over directions and each element's atoms, are 2.73 for Ba, 4.11 for Yb, 5.05 for Sb and −2.44 for O. A line's dipole needn't follow from the mean Born charges, since their principal values run from −3.39 to −1.96 for O. A flat surface's strongest phonon polariton, at which the permittivity is −1, lies at 679 cm⁻¹.", "The remaining notes are on the crystal's structure and ground state.", "The magnetic order is undecided, since the lowest states are too close to rank with confidence."]}, "run_times": {"this_property": ["r²SCAN finite-difference Γ-point phonons with their ground state (10 atoms, 196 k-points, spin-polarised): 3.4 min on 16 vCPUs (AMD EPYC).", "r²SCAN single point with Berry-phase polarisation (10 atoms, 7×7×7 k-mesh, spin-polarised): 87 s on 4 vCPUs (AMD EPYC).", "r²SCAN single point with Berry-phase polarisation, 8 runs (10 atoms, 7×7×7 k-mesh, spin-polarised): 2.0 to 8.5 min each on 16 vCPUs, summing to 29 min.", "HSE06 single point (10 atoms, 4×4×4 k-mesh, spin-polarised): 3.1 min on 16 vCPUs (AMD EPYC).", "PBEsol+U single point, 9 runs (10 atoms, spin-polarised): from 13 s (50 k-points, light settings) to 92 s (7×7×7 k-mesh) on 4 vCPUs (AMD EPYC), summing to 6.2 min.", "PBEsol+U search for the lowest filling of the orbitals, 2 runs (10 atoms, 16 k-points, spin-polarised, light settings): 9 to 75 s each on 4 vCPUs (AMD EPYC).", "PBEsol+U single point with band energies (10 atoms, 7×7×7 k-mesh, bands at 135 k-points, spin-polarised): 32 s on 16 vCPUs (AMD EPYC).", "PBEsol+U single point with band energies, 2 runs (10 atoms, 7×7×7 k-mesh, spin-polarised): 57 s (bands at 26 k-points) and 1.8 min (bands at 47 k-points) on 4 vCPUs (AMD EPYC).", "PBEsol+U DFPT permittivity and Born charges with their ground state (10 atoms, 5×5×5 k-mesh, 6×6×6 k-mesh for the field's response in a reduced basis, 10×10×10 k-mesh for the sum of the electric susceptibility, spin-polarised): 2.6 min on 16 vCPUs (AMD EPYC).", "Together these used 11 vCPU-hours."]}}